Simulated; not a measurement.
{"fragment": "cyclo[C(CHCH2)CHCHCHCH]", "formula": "C7H7", "face": "Ir(211)", "about": "Part of a network of reactions for the thermal atomic layer deposition of Ir on itself. The slab was cut from the crystal at rev-vdW-DF2's lattice (a = 3.859 Å), and is 8.5 Å thick, with its lowest 50% of atoms held. It has (111) terraces three atoms wide, between (100) steps. In rev-vdW-DF2's tests of this slab with Cl, CO and an adatom, a finer k-mesh than the energies' moved an energy of adsorption by up to 0.008 eV (0.4%), a wider cell (where the site was the same) by 0.009 eV (0.5%), and more held layers by 0.02 eV (1.2%), where the percentages are of those energies' mean size.", "method": "Plane-wave PAW DFT. rev-vdW-DF2 made the structures and vibrations, from starts that learned potentials proposed, and r²SCAN+rVV10, optB88-vdW and RPBE are single points on those structures. optB88-vdW is close kin to rev-vdW-DF2, so their agreement shows little, and RPBE has no dispersion, so it binds large fragments too weakly. A star marks what is adsorbed. Each fragment is alone in its cell on a clean face, where a film that grows is crowded and rough. Energies are electronic, with no zero-point energy unless they say so. The slab is Ir72, with its lowest 36 atoms held, in a cell of 1.09 nm² by 25 Å, with a dipole correction. Its k-mesh is 2×2 shifted for structures and 3×3 shifted for energies, which are extrapolated from a Gaussian smearing of 0.2 eV. Each energy had a search for lower electronic states. rev-vdW-DF2's also tested for a magnet, and the other methods have spin only where it found one. Free molecules and solids were relaxed in rev-vdW-DF2 too, in cells and meshes of their own, and each method has one cutoff for them and the slab. Atoms count as bonded within 1.22 times the sum of their covalent radii plus 0.1 Å, and hollows of different stacking aren't told apart. Wavenumbers are with the slab held still, so by the reduced mass the stretch of a bond to one of its atoms is too low, by up to about half where that atom is much the lighter.", "search": "The learned potential PET-MAD relaxed 112 starts, which were made by docking it at random sites. It then tried 96 changes to the lowest. Another learned potential relaxed 144 more starts. DFT relaxed 5 of the proposed structures.", "known_errors": ["Against 9 binding energies of H, O and small molecules on Ru, Rh and Ir, derived from measurements, the mean absolute error was 0.33 eV (29% of the mean size) in rev-vdW-DF2, 0.49 (43%) in r²SCAN+rVV10, 0.33 (29%) in optB88-vdW and 0.29 (25%) in RPBE. In rev-vdW-DF2, all of them were too strong. RPBE's error is mostly that of NH₃ and two alkanes, which it binds too weakly or not at all. In rev-vdW-DF2, 7 differences between them of over 0.2 eV (0.61 on average) were 25% off, and 100% had the right sign. So rev-vdW-DF2 missed our pass mark (0.2 eV and 25%, with differences under 50% off and 85% right in sign). Trends between faces are barely tested. No measured case had a halogen, a precursor or a large ligand, or was on Mo or a compound.", "A random 75 early fragments were searched again, about three times as hard and from another seed. In rev-vdW-DF2 that found a state over 0.1 eV lower (3% of a mean formation energy) in 6 of them, by at most 0.8 eV. The larger ones among them had had about 50 to 65 starts on PET-MAD, where later ones have 112."], "first_starts_that_became_something_else_on_PET-MAD": {"cyclo[C(CHCH2)CHCCHCH]* + H*": 5, "cyclo[C(CHCH2)CCHCHCH]* + H*": 4, "cyclo[C(CCH2)CHCHCHCH]* + H*": 2, "[CH][CH]1[CH2][CH]2[CH][C][CH]12*": 1}, "formation_energy_eV": {"reaction": "7 CH4(g) → cyclo[C(CHCH2)CHCHCHCH]* + 10.5 H2(g)", "rev-vdW-DF2": 4.5, "r²SCAN+rVV10": 5.05, "optB88-vdW": 4.67, "RPBE": 7.03, "range": "2.53 eV, 48% of their mean size (0.55 eV without RPBE)", "signs": "agree"}, "in_rev-vdW-DF2": {"bonded": "C to 1 Ir (×7)", "bonds_to_the_slab_Å": {"C1–Ir(s)": [2.15], "C4–Ir(s)": [2.2], "C6–Ir(s)": [2.15], "C7–Ir(s)": [2.32], "C9–Ir(s)": [2.2], "C11–Ir(s)": [2.16], "C13–Ir(s)": [2.25]}, "own_bonds_Å": {"C1–C4": 1.49, "C4–C6": 1.44, "C6–C7": 1.45, "C7–C9": 1.47, "C9–C11": 1.5, "C6–C13": 1.49, "C11–C13": 1.44}, "bader_charge_e": -0.22, "bader_charges_e": {"C1": -0.12, "C4": -0.07, "C6": -0.08, "C7": -0.09, "C9": -0.09, "C11": -0.09, "C13": -0.09}, "work_function_eV": {"clean": 5.53, "with_it": 4.51}, "d_band_centre_of_the_bonded_atoms_when_clean_eV": -2.0, "largest_move_of_a_slab_atom_Å": 0.11, "wavenumbers_cm-1": "89 129 149 220 332 351 373 431 456 494 591 606 652 689 748 773 810 835 869 882 894 915 970 974 1015 1028 1074 1169 1202 1244 1262 1320 1356 1389 1413 2947 3021 3043 3059 3091 3097 3106", "poses_and_their_eV_above_it_on_the_structures_mesh": [["C to 1 Ir (×7)", 0.0], ["C to 1 Ir (×7)", 0.05], ["C to 1 Ir (×7)", 0.11], ["C to 1 Ir (×5)", 0.3]], "structure_Å": "C1 0.00 0.00 2.01; H2 -0.74 -0.52 2.64; H3 0.08 1.06 2.29; C4 1.32 -0.67 1.95; H5 2.21 -0.04 2.00; C6 1.52 -2.09 2.11; C7 0.47 -3.03 1.79; H8 -0.59 -2.84 1.96; C9 1.03 -4.37 1.58; H10 0.47 -5.25 1.92; C11 2.48 -4.24 1.92; H12 3.04 -5.08 2.35; C13 2.80 -2.86 2.16; H14 3.68 -2.49 2.68; Ir(s) -0.90 -0.05 0.07; Ir(s) 1.20 -1.72 0.02; Ir(s) 0.91 -4.36 -0.62; Ir(s) 3.37 -3.52 0.09"}, "run_times": ["a search for a fragment's poses with the learned potential PET-MAD (86 atoms): 677 s on 16 vCPUs (AMD EPYC).", "relaxations with a learned potential, and not DFT (86 atoms): 21 s on one shared H100.", "rev-vdW-DF2 relaxation of a slab, 6 runs (72 to 86 atoms): 37 to 374 s each on 16 vCPUs (AMD EPYC, Intel Xeon).", "rev-vdW-DF2 single point on a slab, with a search for lower electronic states, 3 runs (72 to 86 atoms): 23 to 317 s each on 16 vCPUs (AMD EPYC).", "r²SCAN+rVV10 single point on a slab, with a search for lower electronic states, 2 runs (72 to 86 atoms): 120 to 244 s each on 16 vCPUs (AMD EPYC, Intel Xeon).", "optB88-vdW single point on a slab, with a search for lower electronic states, 2 runs (72 to 86 atoms): 48 to 176 s each on 16 vCPUs (AMD EPYC, Intel Xeon).", "RPBE single point on a slab, with a search for lower electronic states, 2 runs (72 to 86 atoms): 37 to 80 s each on 16 vCPUs (AMD EPYC, Intel Xeon).", "rev-vdW-DF2 force constants of an adsorbate by finite differences in the DFT code, 3 runs (86 atoms): 407 to 974 s each on 16 vCPUs (AMD EPYC, Intel Xeon)."]}